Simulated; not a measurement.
{"film": "MoSi2", "face": "tetragonal MoSi₂(110)", "precursor": "MoO2Cl2", "co_reactants": ["SiH3Cl"], "about": "A calculated cycle of thermal atomic layer deposition (ALD), in growth on one face of the film itself, so it says nothing of nucleation on another material. Its values are calculated, and use a measurement only where they say so. The precursor and the process may never have been tried, and volatility wasn't calculated. * marks an adsorbed species, (g) a gas and (s) a solid. Formulas show which atoms are joined, and no multiple bonds.", "caveat": "In rev-vdW-DF2's tests of this slab with Cl, CO and an adatom, a finer k-mesh than the energies' moved an energy of adsorption by up to 0.005 eV (0.2%), a wider cell (where the site was the same) by 0.007 eV (0.3%), and more held layers by 0.04 eV (2.1%), where the percentages are of those energies' mean size. The film is taken to be this form of the crystal, though it may grow in another, or be amorphous.", "series": ["Thermal ALD on tetragonal MoSi₂(110) with SiH3Cl, in which the metal's precursor changes", "Thermal ALD on tetragonal MoSi₂(110) from MoO2Cl2, in which the co-reactant changes", "Thermal ALD from MoO2Cl2 and SiH3Cl, in which the film or its face changes"], "conditions": "MoO2Cl2 at 10 Pa for 2 s, then SiH3Cl at 100 Pa for 10 s, each followed by 5 s in vacuum.", "method": {"slab": "The slab was cut from the crystal at rev-vdW-DF2's lattice (a = 3.215, c = 7.867 Å), and is 6.8 Å thick, with its lowest 50% of atoms held and Mo and Si outermost. In rev-vdW-DF2 its surface energy is 8% above that of the lowest face that was tried, (112), at chemical potentials midway between those of the film's equilibria with its two neighbouring solids.", "dft": "Plane-wave PAW DFT in our DFT code. Each adsorbed fragment and each step was calculated alone on a slab about 11 to 14 Å wide. Learned potentials proposed poses and paths, and rev-vdW-DF2 gave the structures and the adsorbates' harmonic vibrations. r²SCAN+rVV10, optB88-vdW and RPBE are single points on those. optB88-vdW is close kin to rev-vdW-DF2, so their agreement shows little. RPBE has no dispersion, and can leave a molecule unbound on those structures, which acts as a false barrier to its landing, so its kinetics means little for bulky precursors.", "network": "The steps were listed by rule: the loss of each ligand, the scissions of small fragments, chosen transfers of H and of ligands, and the ways to volatile products. A step outside that list may be faster. A metal complex or silane that any of our cycles doses is taken only in the pose in which it lands, even where a step makes it on the face. Some have a form that is lower by 0.2 to about 2 eV, so such a step can be far too slow.", "rates": "Harmonic transition-state theory, on the adsorbates' own modes less a saddle's lowest, with those under 50 cm⁻¹ raised to that, and ideal gases with their full entropy. There's no tunnelling, and equivalent paths count once. Diffusion and a molecule's landing in its adsorbed state are assumed to have no barrier. An atom joins or leaves a solid, with no barrier, as a bare adatom. On a flat face a lone one usually lies well above the solid, so the last ligand may leave more easily at a real step or island. A metal atom can also do so with one of the face's O, as at a kink, and in a further run with one halogen. Either can give etching, which may or may not be real. Where DFT's layers of a compound film's own elements, or of Al or Zn, gather into islands, atoms also pass straight between those and the solids, which can speed etching as well as growth, though a step's values are a lone adatom's. Other atoms first have to leave theirs.", "simulation": "Our own mean-field rate equations, with 15 sites a nm² and nothing fitted to measurements, ran from the clean face for up to 100 cycles. Residues can go on building up for thousands, so even a growth that isn't marked as still changing may later fall, or stop. By-products never return, one with a metal, Si or B but no C or H leaves no faster than its vapour pressure in that functional allows (where it isn't also a reactant, and the calculated solids and 100 Pa of O2 can make it up; RPBE's is often many powers of ten above the others', and can give false etching), and the face keeps its structure. In a cycle, residues stay on top and block the face, and a solid that their chemical potentials favour is only noted. The precursor was also run by itself, on the steps that all its cycles on this face share, and once more with its metal's carbides, nitrides, oxides and phosphides free to grow and one atomic layer of the film within reach. Any carbon of its own can also become graphite, with no barrier, in a third such run, and in no other. In those three its own O, and its N except on a nitride, are crowded as its other fragments are. No other solid has a surface of its own, so the model can miss the growth of an oxide that ends a real window. The cycles ended sooner only where they repeated exactly, or were very slow to integrate. Any others are marked as still changing if their deposit varied by over 5% plus 0.005 atoms a nm² in the last 30, unless they swing. A swing's mean can depend on the time steps. The metal and each calculated compound of the film's two elements can grow, with no barrier to nucleation or to mixing, though a bare metal atom reaches a compound only through its pure solid, and one atomic layer of the earlier film can react in each cycle, or in the whole of a reactant's run by itself. Many windows rest on that depth. Si or B that nothing takes up stays adsorbed, so its dose limits itself by assumption. Bare foreign adatoms that are under 1e-20 a site name no solid, unless the face also holds islands of them, or bare carbon chains.", "crowding": "A fragment's binding weakens as in DFT's layers of it, or of one with the same two or more atoms other than H, and steeply beyond the densest, which a small cell can make too sharp for a large ligand. Any other, and NH3, is raised by the layer's spreading pressure times its van der Waals footprint, and if it's volatile by at most its binding. Any attraction in DFT's layers is left out, unless single atoms gather into islands. A gas with a calculated vapour pressure counts as volatile above 1e-4 Pa, a sharp switch that can itself start or stop the growth. Only this cycle's own layers lend their curves, so another cycle on this face may crowd the same fragment differently. A molecule that may lie on top of the layer takes almost no room, so one that evaporates slowly can pile up past a layer. A metal complex's saddle is raised as its reactants are, and any other by the mean of its two sides. There are no hydrogen bonds between unlike species, so NH3 and H2O are hindered too much. In 5678 of our rev-vdW-DF2 calculations of a fragment or a saddle in a layer of another, made after this rule was chosen, the mean rise was 0.52 eV, and 0.80 eV by this rule, whose mean error was 0.50 eV (77% of the rises' mean size). 40% of those layers were of O, CO, Cl or F, and 75% on pure metals. A full layer can jam, since a step's products need their whole size in it, which can give a false lack of growth. Growth can be very sensitive to those sizes: making one residue 7% smaller cut one cycle's a hundredfold, and giving fragments that differ only in H their own sizes, in place of one, moved some onsets by over 200 K, in several functionals alike. The model also assumes that H crowds only H, that bare metal atoms crowd only each other, that a co-reactant's own O, N, halogen, Si, B, Al or Zn species crowd only each other (but for O beside a halide or oxide precursor), and that all the rest crowd each other. In DFT's layers those groups do crowd each other. The assumption stands in for a real layer's defects and for reactions on top of it, so the groups' amounts can add up to more than a real face holds. One further run has a single group."}, "checks_against_measurements": ["This model missed our pass mark against published processes (70% of each outcome right, and temperatures within 50 K, better than guessing their median and 75% in order). So did an earlier version, whose cases guided its changes. It ran at its own doses, on flat faces, and is fitted to no case, but wasn't built blind to any. Growth counted, self-limited or not, at any temperature that the paper tried, unless one foreign solid stayed favoured. The figures are rev-vdW-DF2's. Its new cases are too few for a pass. Of 6 processes that grew the metal, it grew it in 3, but all of those are just old cases with one more dose. In 6 that grew an oxide or a nitride, it grew no metal, but nothing else either. For 7 precursors, its temperatures of decomposition were a mean 219 K from the published ones (42% of the absolute temperature; +162 K with its sign), or 120 K (23%; +40 K) if their carbon can become graphite, against 85 K for guessing their median. Many of the published ones are only upper bounds, and one is disputed. On the old cases, which are no test of the changes, it grew the metal in 19 of the 24 that did (RPBE in 4, and rev-vdW-DF2 in 2 if every adsorbate crowds every other), and wrongly in 3 of the 11 that didn't. It was off by 78 K (16%; +58 K) in 18 lowest reported temperatures of growth, against 47 K for guessing, and by 267 K (50%; +255 K) in 8 of decomposition, or 126 K (24%; +37 K) with graphite, against 86 K. Temperatures outside 50 to 650 °C count as those ends, and without graphite 9 of the 15 precursors didn't decompose below 650 °C. Most of the processes that grew the metal burn the ligands of Ru, Rh or Ir, and none confirms the model's growth from a chloride, or of a silicide or an aluminide.", "The model also missed our pass mark on published processes for Co, Cu, Ni, Pt, W and four nitrides, with no silicide or aluminide among them. They were listed beforehand, but the model was then changed after runs on closely related cycles, and a few weren't calculated. In rev-vdW-DF2 it grew the metal in 13 of 15 that did (7 if every adsorbate crowds every other, and 4 in RPBE), though two of those were only a Cu precursor's own decomposition. The count stayed at 13 until more of nitrogen's steps were added, which made it 14, but that came after these results had been seen, so the gain is no test. It grew the metal in just 2 of 12 more that had been set aside as poorer tests. It grew a conducting nitride in 2 of 10 that did, and only from 450 °C. Of 28 that gave an oxide, another nitride or nothing, it wrongly grew the conductor in 11 (4 with that crowding), and nothing in 14. With O₂ or O₃ as the only co-reactant, all 12 processes of Co, Cu, Ni and W really gave oxides, but it gave the metal in 7. It was off by a mean 122 K (23% of the absolute temperature; +89 K with its sign) in 11 lowest reported temperatures of growth, most of all on the nitrides, against 79 K for guessing their median. In 11 temperatures of decomposition, many only bounds and none on Cu or Ni, it was off by 264 K (51%; +264 K), or 135 K (26%; +84 K) with graphite, against 66 K. Those figures count as 650 °C the 2 that didn't grow below that, and the 7 that didn't decompose (1 with graphite).", "Against the tabulated enthalpies of 26 whole reactions of 12 precursors (halides, carbonyls and RuO₄), for each molecule of precursor, the mean absolute error was 1.57 eV (47% of the mean size) in rev-vdW-DF2, 1.59 (47%) in r²SCAN+rVV10, 1.94 (57%) in optB88-vdW and 1.76 (52%) in RPBE. Every one was too far uphill in every method, so the methods' spread doesn't show this error. VASP repeated three of them in all but RPBE, and was a further 0.05 to 0.36 eV uphill (2% to 13% of the error). In rev-vdW-DF2, 93 differences between them of over 0.3 eV (5.1 on average) were 15% off, and 95% had the right sign. So rev-vdW-DF2 missed our pass mark (0.5 eV and 15%). For 3 that burn two precursors' ligands, the mean absolute error was 5.53 eV (8.9% of the mean size) in rev-vdW-DF2, 4.46 (7.1%) in r²SCAN+rVV10, 5.67 (9.1%) in optB88-vdW and 4.88 (7.8%) in RPBE. So rev-vdW-DF2 missed our pass mark (the same).", "Against 15 barriers of small molecules on Ru, Rh, Ir and NiAl, derived from measurements (three are those of functionals that match molecular beams, one of them RPBE), the mean absolute error was 0.41 eV (46% of the mean size) in rev-vdW-DF2, 0.50 (55%) in r²SCAN+rVV10, 0.35 (39%) in optB88-vdW and 0.16 (18%) in RPBE. On average rev-vdW-DF2 put the 7 from the gas 0.56 eV (77%) too low, the 5 splittings on the surface 0.29 eV (31%) too low and the 3 recombinations 0.28 eV (22%) too high. In rev-vdW-DF2, 29 differences between them of over 0.2 eV (0.87 on average) were 58% off, and 86% had the right sign. So rev-vdW-DF2 missed our pass mark (0.2 eV and 25%, with differences under 50% off and 85% right in sign). RPBE met it. Trends between faces are barely tested. No measured case had a halogen, a precursor or a large ligand, or was on Mo or a silicide.", "Against 9 binding energies of H, O and small molecules on Ru, Rh and Ir, derived from measurements, the mean absolute error was 0.33 eV (29% of the mean size) in rev-vdW-DF2, 0.49 (43%) in r²SCAN+rVV10, 0.33 (29%) in optB88-vdW and 0.29 (25%) in RPBE. In rev-vdW-DF2, all of them were too strong. RPBE's error is mostly that of NH₃ and two alkanes, which it binds too weakly or not at all. In rev-vdW-DF2, 7 differences between them of over 0.2 eV (0.61 on average) were 25% off, and 100% had the right sign. So rev-vdW-DF2 missed our pass mark (0.2 eV and 25%, with differences under 50% off and 85% right in sign). Trends between faces are barely tested. No measured case had a halogen, a precursor or a large ligand, or was on Mo or a compound."], "this_network": {"fragments": 48, "steps": {"with a saddle": 68, "with no saddle on their lowest proposed path": 3, "with an estimated top": 4, "dropped, since a fragment of theirs falls apart by itself": 1}, "layers": 9}, "how_steps_are_given": "Each functional's list is the reaction energy and the barrier (electronic, in eV), and log10 of the rate constant per second at 200, 300 and 400 °C. All are for the bare face, and count from reactants that lie apart, so crowding changes them. A rate is the constant times each reactant's coverage, and a landing's is for one site at its dose's pressure. The bonds and the prefactor are rev-vdW-DF2's, and the prefactor goes with the electronic barrier at 300 °C. The lists of fastest steps rank only scissions, chosen transfers and desorption, and not additions or most other reverse steps, which may be faster.", "cycle": {"simulation": "rev-vdW-DF2's at 575 °C", "outcome": "self-limited growth, with solid SiO2 favoured", "its last cycle's balance for each Mo atom, to two figures, without traces but with side reactions, which an endless supply of gas can make huge": "2.6 MoO2Cl2(g) + 12 SiH3Cl(g) → MoSi2(s) + 1.6 MoO2Cl(g) + 7.6 SiCl2(g) + 2 SiO(g) + 17 H2(g)", "doubt": "For its gases to leave at 575 °C, the model's crowding has to weaken their binding: MoO2Cl's by at least 1.1 eV. On a real face they may stay, or react in another way.", "route": "One closed route along that cycle's net flows, for one unit of MoSi2. Others run beside it, so its net reaction needn't be the balance.", "net": {"reaction": "MoO2Cl2(g) + 10 SiH3Cl(g) → MoSi2(s) + 6 SiCl2(g) + 2 SiO(g) + 15 H2(g)", "electronic energy, and free energy at 200, 300 and 400 °C with each gas at 1 bar, in eV": {"rev-vdW-DF2": [7.68, -0.09, -1.53, -2.99], "r²SCAN+rVV10": [10.4, 2.63, 1.19, -0.26], "optB88-vdW": [8.28, 0.51, -0.93, -2.39], "RPBE": [8.39, 0.62, -0.82, -2.28]}, "agreement": "The functionals disagree on the sign at 300 °C, where they differ by up to 2.72 eV, or 243% of its mean size.", "by_other_methods": {"about": "Enthalpy at 298 K, partly from measurement. The gases and the solid's free atoms are in each method, in Gaussians, with rev-vdW-DF2's vibrations. The atoms condense by their elements' measured enthalpies of sublimation (CRC Handbook, 2000), and a compound forms from its elements in rev-vdW-DF2. It has no spin–orbit coupling, whose lowering of a heavy atom would put deposition further downhill. No rate or simulation uses it. Against the tabulated enthalpies of 12 reductions of gaseous halides and oxides by H₂, the mean absolute error was 0.46 eV (20% of the mean size) in ωB97M-V, 0.55 (23%) in ωB97M(2) and 0.35 (15%) in CCSD(T). So ωB97M-V missed our pass mark (0.5 eV and 15%). On the 26 reactions by which the slabs' methods were checked, the mean absolute error was 0.72 eV (21% of the mean size) in ωB97M-V, 0.85 (25%) in ωB97M(2) and 0.32 (9.4%) in CCSD(T). On the 3 that burn ligands, the mean absolute error was 1.68 eV (2.7% of the mean size) in ωB97M-V, 1.68 (2.7%) in ωB97M(2) and 0.32 (2.1%) in CCSD(T) (on the 1 that gave a value). No scored case had Rh or Ir.", "enthalpy_at_25_°C_eV": {"CCSD(T)": 7.17, "ωB97M-V": 6.38, "ωB97M(2)": 7.7}}}, "doses": [{"dose": "MoO2Cl2", "sum": "MoO2Cl2(g) + 5 Si* → MoSi2(s) + SiCl2(g) + 2 SiO(g)", "steps": [{"step": "MoO2Cl2(g) → MoO2Cl2*", "rev-vdW-DF2": [-3.71, 0.0, 3.8, 3.7, 3.7], "r²SCAN+rVV10": [-3.93, 0.0, 3.8, 3.7, 3.7], "optB88-vdW": [-3.74, 0.0, 3.8, 3.7, 3.7], "RPBE": [-1.93, 0.0, 3.8, 3.7, 3.7]}, {"step": "MoO2Cl2* + Si* → MoO2Cl* + SiCl*", "rev-vdW-DF2": [0.48, 0.91, 4.2, 5.8, 7.0], "r²SCAN+rVV10": [0.49, 1.09, 2.2, 4.2, 5.6], "optB88-vdW": [0.53, 0.93, 3.9, 5.6, 6.9], "RPBE": [0.11, 0.74, 5.9, 7.3, 8.2], "bonds_at_the_saddle": "Mo–Cl 3.96 Å, Cl–Si 2.72 Å", "log10_prefactor": 13.8}, {"step": "MoO2Cl* → MoO2* + Cl*", "rev-vdW-DF2": [0.03, 4.3, 5.7, 6.8], "r²SCAN+rVV10": [0.03, 0.91, 3.0, 4.7, 5.9], "optB88-vdW": [0.0, 0.76, 4.6, 6.0, 7.0], "RPBE": [0.0, 0.87, 3.4, 5.0, 6.2], "bonds_at_the_saddle": "Mo–Cl 3.81 Å", "log10_prefactor": 12.7}, {"step": "MoO2* → MoO* + O*", "rev-vdW-DF2": [0.91, 1.41, -2.4, 0.2, 2.0], "r²SCAN+rVV10": [0.89, 1.49, -3.2, -0.5, 1.5], "optB88-vdW": [0.9, 1.4, -2.3, 0.3, 2.1], "RPBE": [0.95, 1.43, -2.7, 0.0, 1.9], "bonds_at_the_saddle": "Mo–O 3.11 Å", "log10_prefactor": 12.6}, {"step": "SiCl* + Cl* → SiCl2*", "rev-vdW-DF2": [0.3, 0.42, 7.6, 8.4, 9.0], "r²SCAN+rVV10": [0.27, 0.44, 7.5, 8.3, 8.9], "optB88-vdW": [0.32, 0.44, 7.5, 8.3, 8.8], "RPBE": [0.35, 0.5, 6.8, 7.7, 8.4], "bonds_at_the_saddle": "Cl–Si 2.73 Å", "log10_prefactor": 12.2}, {"step": "SiCl2* → SiCl2(g)", "rev-vdW-DF2": [2.53, 2.53, -8.9, -4.4, -1.3], "r²SCAN+rVV10": [2.92, 2.92, -13.1, -7.8, -4.2], "optB88-vdW": [2.46, 2.46, -8.2, -3.8, -0.8], "RPBE": [1.74, 1.74, -0.6, 2.5, 4.6], "log10_prefactor": 17.8}, {"step": "MoO* → Mo(s) + O*, as at a kink, with no saddle by assumption", "reaction_energy_eV": {"rev-vdW-DF2": -1.71, "r²SCAN+rVV10": -1.83, "optB88-vdW": -1.65, "RPBE": -1.53}}, {"step": "1/2 Mo(s) + Si* → 1/2 MoSi2(s)", "times": "2", "reaction_energy_eV": {"rev-vdW-DF2": -0.36, "r²SCAN+rVV10": -0.43, "optB88-vdW": -0.25, "RPBE": -0.44}}, {"step": "Si* + O* → SiO*", "times": "2", "rev-vdW-DF2": [0.74, 4.7, 6.1, 7.1], "r²SCAN+rVV10": [0.59, 0.87, 3.3, 5.0, 6.1], "optB88-vdW": [0.44, 0.73, 4.9, 6.2, 7.2], "RPBE": [0.5, 0.74, 4.7, 6.1, 7.0], "bonds_at_the_saddle": "O–Si 2.34 Å", "log10_prefactor": 12.6}, {"step": "SiO* → SiO(g)", "times": "2", "rev-vdW-DF2": [2.4, 2.4, -8.1, -3.8, -0.8], "r²SCAN+rVV10": [2.69, 2.69, -11.1, -6.3, -2.9], "optB88-vdW": [2.33, 2.33, -7.4, -3.2, -0.3], "RPBE": [1.72, 1.72, -0.8, 2.2, 4.3], "log10_prefactor": 17.3}]}, {"dose": "SiH3Cl", "sum": "10 SiH3Cl(g) → 5 SiCl2(g) + 15 H2(g) + 5 Si*", "steps": [{"step": "SiH3Cl(g) → SiH3Cl*", "times": "10", "rev-vdW-DF2": [-1.61, 0.0, 5.0, 5.0, 4.9], "r²SCAN+rVV10": [-1.63, 0.0, 5.0, 5.0, 4.9], "optB88-vdW": [-1.52, 0.0, 5.0, 5.0, 4.9], "RPBE": [-0.71, 0.0, 5.0, 5.0, 4.9]}, {"step": "SiH3Cl* → SiH2Cl* + H*, with no saddle by assumption", "times": "10", "note": "Many starts of SiH3Cl* fell apart as they relaxed on the learned potential PET-MAD, so the simulation lets it split and rejoin with no saddle, beside any path that has one. DFT didn't test that.", "reaction_energy_eV": {"rev-vdW-DF2": 0.14, "r²SCAN+rVV10": 0.14, "optB88-vdW": 0.14, "RPBE": 0.02}}, {"step": "SiH2Cl* → SiHCl* + H*", "times": "10", "rev-vdW-DF2": [-0.11, 0.24, 10.9, 11.3, 11.5], "r²SCAN+rVV10": [-0.18, 0.23, 10.9, 11.3, 11.6], "optB88-vdW": [-0.06, 0.27, 10.6, 11.0, 11.3], "RPBE": [-0.09, 0.32, 10.1, 10.6, 11.0], "bonds_at_the_saddle": "Si–H 2.83 Å", "log10_prefactor": 13.4}, {"step": "SiHCl* → SiCl* + H*", "times": "10", "note": "Its lowest proposed path had no saddle. Any further barrier is the height of a pose on that path over the lowest one.", "rev-vdW-DF2": [0.07, 0.07, 13.0, 13.1, 13.1], "r²SCAN+rVV10": [0.12, 0.12, 12.8, 13.0, 13.1], "optB88-vdW": [0.05, 0.05, 13.0, 13.1, 13.1], "RPBE": [0.07, 0.07, 13.0, 13.1, 13.1], "log10_prefactor": 13.7}, {"step": "SiCl* → Cl* + Si*", "times": "5", "rev-vdW-DF2": [-0.42, 0.04, 11.9, 12.0, 12.0], "r²SCAN+rVV10": [-0.35, 0.18, 10.4, 10.7, 11.0], "optB88-vdW": [-0.45, 0.02, 12.1, 12.1, 12.2], "RPBE": [-0.19, 0.29, 9.3, 9.8, 10.2], "bonds_at_the_saddle": "Si–Cl 2.66 Å", "log10_prefactor": 12.3}, {"step": "SiCl* + Cl* → SiCl2*", "times": "5", "values": "as above"}, {"step": "SiCl2* → SiCl2(g)", "times": "5", "values": "as above"}, {"step": "2 H* → H2*", "times": "15", "rev-vdW-DF2": [-0.14, 0.15, 11.0, 11.3, 11.5], "r²SCAN+rVV10": [-0.21, 0.1, 11.5, 11.7, 11.8], "optB88-vdW": [-0.1, 0.22, 10.3, 10.7, 11.0], "RPBE": [-0.2, 0.11, 11.4, 11.6, 11.8], "bonds_at_the_saddle": "H–H 1.38 Å", "log10_prefactor": 12.6}, {"step": "H2* → H2(g)", "times": "15", "rev-vdW-DF2": [0.61, 0.61, 8.6, 9.6, 10.3], "r²SCAN+rVV10": [0.69, 0.69, 7.7, 8.9, 9.7], "optB88-vdW": [0.55, 0.55, 9.3, 10.1, 10.7], "RPBE": [0.38, 0.38, 11.1, 11.6, 12.0], "log10_prefactor": 15.0}]}]}, "competing_reactions": {"fastest_steps_of_each_reactant_and_ligand": {"MoO2Cl2*": [{"step": "MoO2Cl2* → MoO2Cl* + Cl*, with no saddle by assumption", "note": "Many starts of MoO2Cl2* fell apart as they relaxed on the learned potential PET-MAD, so the simulation lets it split and rejoin with no saddle, beside any path that has one. DFT didn't test that.", "reaction_energy_eV": {"rev-vdW-DF2": 0.06, "r²SCAN+rVV10": 0.14, "optB88-vdW": 0.08, "RPBE": -0.08}}, {"step": "MoO2Cl2* → MoO2Cl* + Cl*", "rev-vdW-DF2": [0.06, 0.29, 10.2, 10.8, 11.1], "r²SCAN+rVV10": [0.14, 0.37, 9.3, 10.0, 10.5], "optB88-vdW": [0.08, 0.31, 10.0, 10.5, 10.9], "RPBE": [-0.08, 0.27, 10.5, 10.9, 11.3], "bonds_at_the_saddle": "Mo–Cl 3.23 Å", "log10_prefactor": 13.3}, {"step": "MoO2Cl2* → MoOCl2* + O*", "rev-vdW-DF2": [-0.3, 0.36, 9.5, 10.1, 10.6], "r²SCAN+rVV10": [-0.39, 0.31, 9.9, 10.5, 10.9], "optB88-vdW": [-0.31, 0.41, 8.9, 9.6, 10.1], "RPBE": [-0.09, 0.4, 9.0, 9.7, 10.2], "bonds_at_the_saddle": "Mo–O 2.28 Å", "log10_prefactor": 13.2}, {"step": "MoO2Cl2* → MoO2Cl2(g)", "rev-vdW-DF2": [3.71, 3.71, -20.1, -13.4, -8.7], "r²SCAN+rVV10": [3.93, 3.93, -22.6, -15.4, -10.4], "optB88-vdW": [3.74, 3.74, -20.5, -13.7, -9.0], "RPBE": [1.93, 1.93, -1.2, 2.2, 4.6], "log10_prefactor": 19.2}], "SiH3Cl*": [{"step": "SiH3Cl* → SiH2Cl* + H*, with no saddle by assumption", "values": "as above"}, {"step": "SiH3Cl* → SiH2Cl* + H*", "rev-vdW-DF2": [0.14, 0.18, 11.9, 12.1, 12.2], "r²SCAN+rVV10": [0.14, 0.14, 12.5, 12.7, 12.8], "optB88-vdW": [0.14, 0.23, 11.3, 11.6, 11.8], "RPBE": [0.02, 0.11, 12.5, 12.6, 12.7], "bonds_at_the_saddle": "Si–H 2.37 Å", "log10_prefactor": 13.6}, {"step": "SiH3Cl* → SiH3* + Cl*", "rev-vdW-DF2": [-0.11, 0.12, 11.6, 11.8, 11.9], "r²SCAN+rVV10": [-0.1, 0.13, 11.4, 11.6, 11.8], "optB88-vdW": [-0.15, 0.12, 11.6, 11.8, 11.9], "RPBE": [-0.18, 0.13, 11.4, 11.6, 11.8], "bonds_at_the_saddle": "Si–Cl 2.78 Å", "log10_prefactor": 12.8}, {"step": "SiH3Cl* → SiH3Cl(g)", "rev-vdW-DF2": [1.61, 1.61, -0.3, 2.6, 4.6], "r²SCAN+rVV10": [1.63, 1.63, -0.6, 2.4, 4.4], "optB88-vdW": [1.52, 1.52, 0.6, 3.3, 5.2], "RPBE": [0.71, 0.71, 9.3, 10.5, 11.3], "log10_prefactor": 16.7}]}, "the_precursor_alone": {"about": "One dose and purge of the precursor on the clean face at 400 °C, in rev-vdW-DF2's simulation.", "gases_given_off_less_taken_up_per_nm2": {"MoO2Cl2(g)": -9.1, "SiCl4(g)": 4.1, "MoOCl3(g)": 0.54}, "left_on_each_nm2": {"O*": 17, "SiO*": 0.75}, "doubt": "For its gases to leave at 400 °C, the model's crowding has to weaken their binding: MoOCl3's by at least 1.8 eV. On a real face they may stay, or react in another way.", "one_of_its_routes": "1/2 MoSi2(s) + MoO2Cl2(g) → 1/2 Mo3Si(s) + 1/2 SiCl4(g) + 2 O*", "steps": [{"step": "MoO2Cl2(g) → MoO2Cl2*", "values": "as above"}, {"step": "MoO2Cl2* → MoO2Cl* + Cl*, with no saddle by assumption", "values": "as above"}, {"step": "MoO2Cl* → MoO2* + Cl*", "values": "as above"}, {"step": "MoO2* → MoO* + O*", "values": "as above"}, {"step": "MoO* → Mo(s) + O*, as at a kink, with no saddle by assumption", "values": "as above"}, {"step": "3/5 MoSi2(s) → 1/5 Mo3Si(s) + Si*", "times": "5/6", "reaction_energy_eV": {"rev-vdW-DF2": 0.26, "r²SCAN+rVV10": 0.3, "optB88-vdW": 0.15, "RPBE": 0.34}}, {"step": "5/3 Mo(s) + Si* → 1/3 Mo5Si3(s)", "times": "3/5", "reaction_energy_eV": {"rev-vdW-DF2": -0.68, "optB88-vdW": -0.56, "RPBE": -0.77}}, {"step": "3/4 Mo5Si3(s) → 5/4 Mo3Si(s) + Si*", "times": "4/15", "reaction_energy_eV": {"rev-vdW-DF2": 0.4, "r²SCAN+rVV10": 0.45, "optB88-vdW": 0.32, "RPBE": 0.5}}, {"step": "Cl* + Si* → SiCl*", "times": "1/2", "rev-vdW-DF2": [0.42, 7.7, 8.5, 9.1], "r²SCAN+rVV10": [0.35, 0.54, 6.9, 7.9, 8.6], "optB88-vdW": [0.45, 0.48, 7.5, 8.4, 9.0], "RPBE": [0.19, 0.48, 7.5, 8.4, 9.0], "bonds_at_the_saddle": "Si–Cl 2.66 Å", "log10_prefactor": 12.6}, {"step": "SiCl* + Cl* → SiCl2*", "times": "1/2", "values": "as above"}, {"step": "SiCl2* + Cl* → SiCl3*", "times": "1/2", "rev-vdW-DF2": [0.19, 0.24, 10.2, 10.6, 10.9], "r²SCAN+rVV10": [0.36, 0.37, 8.8, 9.5, 10.0], "optB88-vdW": [0.2, 0.2, 10.5, 10.9, 11.2], "RPBE": [0.32, 0.32, 9.3, 10.0, 10.4], "bonds_at_the_saddle": "Si–Cl 2.83 Å", "log10_prefactor": 12.7}, {"step": "SiCl3* + Cl* → SiCl4*", "times": "1/2", "rev-vdW-DF2": [0.75, 4.3, 5.7, 6.7], "r²SCAN+rVV10": [0.47, 0.72, 4.6, 5.9, 6.9], "optB88-vdW": [0.45, 0.73, 4.5, 5.9, 6.9], "RPBE": [0.51, 0.75, 4.3, 5.7, 6.7], "bonds_at_the_saddle": "Si–Cl 4.05 Å", "log10_prefactor": 12.3}, {"step": "SiCl4* → SiCl4(g)", "times": "1/2", "rev-vdW-DF2": [1.82, 1.82, -3.1, 0.2, 2.4], "r²SCAN+rVV10": [1.62, 1.62, -0.9, 1.9, 3.9], "optB88-vdW": [1.85, 1.85, -3.3, -0.1, 2.2], "RPBE": [0.37, 0.37, 12.5, 13.0, 13.1], "log10_prefactor": 16.2}]}, "by_thermodynamics": {"about": "Each reactant's most favourable overall reaction by itself or with the film, whatever its rate, among the calculated solids and this network's gases, by rev-vdW-DF2's free energy at 300 °C.", "MoO2Cl2": {"reaction": "3/2 MoSi2(s) + MoO2Cl2(g) → 1/2 Mo5Si3(s) + SiO2(s) + 1/2 SiCl4(g)", "electronic energy, and free energy at 200, 300 and 400 °C with each gas at 1 bar, in eV": {"rev-vdW-DF2": [-4.23, -3.56, -3.43, -3.3], "r²SCAN+rVV10": [-4.87, -4.19, -4.06, -3.94], "optB88-vdW": [-4.54, -3.86, -3.73, -3.61], "RPBE": [-3.18, -2.5, -2.37, -2.25]}, "agreement": "The functionals agree on the sign at 300 °C, where they differ by up to 1.69 eV, or 50% of its mean size."}, "SiH3Cl": {"reaction": "SiH3Cl(g) → 3/4 Si(s) + 1/4 SiCl4(g) + 3/2 H2(g)", "electronic energy, and free energy at 200, 300 and 400 °C with each gas at 1 bar, in eV": {"rev-vdW-DF2": [-0.21, -0.53, -0.59, -0.65], "r²SCAN+rVV10": [-0.18, -0.5, -0.56, -0.62], "optB88-vdW": [-0.17, -0.5, -0.56, -0.62], "RPBE": [-0.01, -0.33, -0.39, -0.45]}, "agreement": "The functionals agree on the sign at 300 °C, where they differ by up to 0.20 eV, or 38% of its mean size."}}, "decomposition_in_the_gas": {"method": "Single points in Gaussian bases in our DFT code, on PBE0-D3(BJ) structures, for the single steps that a search with the learned potential OrbMol-v2 found likeliest. Saddles have transition-state theory's rates, and bonds that break without one a ceiling, from rejoining at every collision. The rates are for 10 Pa of the vapour in 100 Pa of N2, and are forward ones alone, so less is lost where the products rejoin. Surfaces, chains and routes of several steps aren't counted, and can be far faster. Against 5 measured rates of silanes' and aluminium alkyls' eliminations at high pressure, the rates were off by a mean factor of 18.1 in ωB97M-V, 19.8 in PBE0-D3(BJ) and 86.0 in r²SCAN-D4. As free-energy barriers, in ωB97M-V, 8 differences between them of over 0.2 eV (0.68 on average) were 29% off, and 100% had the right sign. So ωB97M-V missed our pass mark (tenfold, with differences under 50% off and 85% right in sign). No transition metal's rate was checked, nor the slowing at low pressure. These rates aren't in the simulation.", "MoO2Cl2": {"fastest_at_400_°C": "MoO2Cl2 → MoO2Cl + Cl", "log10 of a ceiling on the calculated channels' forward rate per second at 200, 300 and 400 °C": {"ωB97M-V": [-27.8, -20.4, -15.4], "PBE0-D3(BJ)": [-28.8, -21.3, -16.1], "r²SCAN-D4": [-30.6, -22.7, -17.2], "ωB97M(2)": [-29.0, -21.4, -16.2], "CCSD(T)": [-27.8, -20.5, -15.4]}}, "SiH3Cl": {"fastest_at_400_°C": "SiH3Cl → SiHCl + H2", "log10 of the calculated channels' forward rate per second at 200, 300 and 400 °C": {"ωB97M-V": [-16.1, -11.2, -7.7], "PBE0-D3(BJ)": [-14.9, -10.2, -6.9], "r²SCAN-D4": [-14.4, -9.8, -6.6], "ωB97M(2)": [-17.2, -12.1, -8.5], "CCSD(T)": [-16.5, -11.5, -8.0]}}}}, "simulated_growth": {"about": "Simulated every 25 °C. Growth is the metal's atoms a nm² in the last cycle, and counts from 0.15. It's unlimited, as in chemical vapour deposition, if it's over 30 or if a dose of the precursor by itself still deposits over a quarter as much after 200 to 1,900 s of it, on the shared steps, which lack any traps or routes that this cycle's add. That deposit may then still be changing, by tenfold or more. What one reactant deposits otherwise is named at about that share, and etching is a net loss of the metal. Such rates assume an endless supply of gas. Self-limited growth needn't be saturated, since the cycle may clear the residues that stop a reactant by itself. A window is where growth is self-limited, the metal's share of the deposit is within 9 at.% of the film's, the precursor doesn't go on depositing with its residues, and no foreign solid is named. One is named only if it's favoured at the end of every dose (in unlimited growth, of the precursor's), among the elements and the incomplete set of compounds, nearly all binary, that were calculated. The face also has to hold over one atom a nm² of each of its foreign elements, even if only in whole ligands, so a solid may be favoured within a window too. Of several, the one that gains most for each of its atoms is named, though another may be more stable. Where the cycles swing, and no solid passes that test in all of them, one that passes it in over half of them is named. All four functionals put every checked deposition from a halide, a carbonyl or RuO4 too far uphill, by about half of its enthalpy's mean size, so a lack of growth, or etching, may be false even where they agree.", "doubt": "SiO leaves as fast as its vapour pressure in the model allows at 550 to 650 °C in rev-vdW-DF2; 550 to 650 °C in optB88-vdW; 425 to 550 °C in RPBE. That rate is an upper bound, and the pressure can be several powers of ten off, so any etching, onset or end of growth there is unsure. At 400 °C in RPBE the cycles don't settle, but swing, and their mean is given. Such swings need the model's uniform layer, and may not be real.", "rev-vdW-DF2": {"outcomes": {"50 to 550 °C": "no growth of MoSi2, with solid SiO2 favoured", "575 to 625 °C": "self-limited growth, with solid SiO2 favoured", "650 °C": "self-limited growth, with solid SiO2 favoured; a dose converts or removes nearly all of the main solid within reach, so the amounts may depend on that assumed depth"}, "°C": [100, 150, 200, 250, 300, 350, 400], "Mo in a cycle": [0, 0, 0.0093, 0, 0, 0, 0], "Si in a cycle": [0, 0, 0.019, 0, 0, 0, 0], "Mo from the precursor alone": [0, 0, 0.017, 0.01, 0, 0, 0], "still_changing_in_the_last_cycle": "225 °C", "earlier_cycles_that_did_grow_where_the_last_doesn't,_if_ten_or_more": {"250 °C": 17}, "where_the_layer_swings_from_cycle_to_cycle_so_that_the_last_ones'_mean_is_given": "600 °C", "at_400_°C_where_the_cycles_give_no_growth": {"left_on_each_nm2": {"O*": 17, "Si*": 15, "SiO*": 0.41, "SiCl*": 0.071}}}, "r²SCAN+rVV10": {"outcomes": {"50 to 650 °C": "no growth of MoSi2, with solid SiO2 favoured"}, "°C": [100, 150, 200, 250, 300, 350, 400], "Mo in a cycle": [0, 0, 0.0069, 0, 0, 0, 0], "Si in a cycle": [0, 0, 0.014, 0, 0, 0, 0], "Mo from the precursor alone": [0, 0, 0.01, 0.026, 0, 0, 0], "still_changing_in_the_last_cycle": "200 °C", "at_400_°C_where_the_cycles_give_no_growth": {"left_on_each_nm2": {"O*": 17, "Si*": 14, "SiCl*": 0.73, "SiO*": 0.051}}}, "optB88-vdW": {"outcomes": {"50 to 575 °C": "no growth of MoSi2, with solid SiO2 favoured", "600 to 650 °C": "self-limited growth, with solid SiO2 favoured"}, "°C": [100, 150, 200, 250, 300, 350, 400], "Mo in a cycle": [0, 0, 0.012, 0, 0, 0, 0], "Si in a cycle": [0, 0, 0.024, 0, 0, 0, 0], "Mo from the precursor alone": [0, 0, 0.026, 0, 0, 0, 0], "still_changing_in_the_last_cycle": "200 to 225 °C", "earlier_cycles_that_did_grow_where_the_last_doesn't,_if_ten_or_more": {"250 °C": 11}, "where_the_layer_swings_from_cycle_to_cycle_so_that_the_last_ones'_mean_is_given": "600 °C", "at_400_°C_where_the_cycles_give_no_growth": {"left_on_each_nm2": {"O*": 17, "Si*": 5.7, "SiO*": 3.6, "SiCl*": 0.11}}}, "RPBE": {"outcomes": {"50 to 425 °C": "no growth of MoSi2, with solid SiO2 favoured", "450 to 475 °C": "self-limited growth, with solid SiO2 favoured", "500 °C": "self-limited growth", "525 to 600 °C": "self-limited growth; a dose converts or removes nearly all of the main solid within reach, so the amounts may depend on that assumed depth", "625 to 650 °C": "etching; a dose converts or removes nearly all of the main solid within reach, so the amounts may depend on that assumed depth"}, "°C": [100, 150, 200, 250, 300, 350, 400], "Mo in a cycle": [0, 0, 0.011, 0, 0, 0, 0.029], "Si in a cycle": [0, 0, 0.022, 0, 0, 0, 0.057], "Mo from the precursor alone": [0, 0, 0.027, 0, 0, 0, -0.033], "still_changing_in_the_last_cycle": "175 to 200 and 275 °C", "earlier_cycles_that_did_grow_where_the_last_doesn't,_if_ten_or_more": {"225 °C": 14, "250 °C": 11}, "where_the_layer_swings_from_cycle_to_cycle_so_that_the_last_ones'_mean_is_given": "400 to 450 °C", "at_400_°C_where_the_cycles_give_no_growth": {"left_on_each_nm2": {"O*": 15, "Si*": 14}}}, "rev-vdW-DF2, if every adsorbate crowds every other": {"50 to 525 °C": "no growth of MoSi2, with solid SiO2 favoured", "550 °C": "no growth of MoSi2", "575 to 625 °C": "self-limited growth, with solid SiO2 favoured", "650 °C": "self-limited growth"}, "rev-vdW-DF2, if a metal atom can join or leave the film with one halogen, as at a kink": {"50 to 550 °C": "no growth of MoSi2, with solid SiO2 favoured", "575 to 625 °C": "self-limited growth, with solid SiO2 favoured", "650 °C": "self-limited growth, with solid SiO2 favoured; a dose converts or removes nearly all of the main solid within reach, so the amounts may depend on that assumed depth"}}, "one_simulated_cycle": {"about": "Cycle 4 of rev-vdW-DF2's simulation at 575 °C, on each nm². Only the largest amounts are given.", "doses": [{"dose": "MoO2Cl2", "gases_given_off_less_taken_up": {"MoO2Cl2(g)": -0.61, "SiCl2(g)": 0.42, "MoO2Cl(g)": 0.37, "SiO(g)": 0.15}, "left_after_its_purge": {"O*": 17, "Si*": 15}, "change_in_solids": {"MoSi2(s)": 0.23}}, {"dose": "SiH3Cl", "gases_given_off_less_taken_up": {"H2(g)": 4.1, "SiH3Cl(g)": -2.7, "SiCl2(g)": 1.4, "SiO(g)": 0.32}, "left_after_its_purge": {"O*": 16, "Si*": 16}, "change_in_solids": {}}]}, "simulated_window_up_to_400_°C": {"rev-vdW-DF2": "none", "r²SCAN+rVV10": "none", "optB88-vdW": "none", "RPBE": "none", "agreement": "No functional has one.", "rev-vdW-DF2, if every adsorbate crowds every other": "none", "rev-vdW-DF2, if a metal atom can join or leave the film with one halogen, as at a kink": "none"}}